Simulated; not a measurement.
{"formula": "LuBr2Cl", "space_group": "C2/m", "property": "relaxed structure and formation energy", "method": {"name": "r²SCAN+rVV10", "program": "dft", "known_error": "On layered crystals in our tests, it missed measured formation enthalpies by 0.08 eV per atom and volumes by 1.9% on average. Its competing phases and elements may have used any of our builds. Put on one zero, their energies agreed within 0.13 meV per atom in nine of ten, but about one magnetic run in fifty ended in another state."}, "notes": ["A learned potential took the relaxation's first steps, and DFT finished it. No distortion of lower symmetry was looked for, except any that an order of spins or orbitals brings, so the crystal may be unstable against one.", "The hull is built from a list of measured and predicted phases of these elements, in the same method. Most of those were relaxed by a learned potential and then loosely by DFT, which in a few left the potential's cell as it was.", "The formation energy is relative to hcp Lu (ferromagnetic in r²SCAN+rVV10, unlike the real metal; the moments lower that metal by about 25 meV per Lu atom), solid Br₂ and Cl₂ molecules.", "The gap of a halide in r²SCAN+rVV10 is typically 25 to 35% too narrow, by our tests."], "structure": {"cell": {"a": 6.908, "b": 11.628, "c": 6.676, "beta": 109.54}, "sites": [["Lu", "4g", 0, 0.1647, 0], ["Br", "8j", 0.2454, 0.172, 0.7523], ["Cl", "4i", 0.2109, 0, 0.2329]], "relaxed_in": "r²SCAN+rVV10", "before_relaxation": {"source": "a calculated one, made by putting other elements into a structure from the Materials Project or the Crystallography Open Database and relaxing it with the learned potential PET-OMat", "space_group": "C2/m", "cell": {"a": 7.149, "b": 11.806, "c": 7.454, "beta": 107.99}, "sites": [["Lu", "4g", 0, 0.1657, 0], ["Br", "8j", 0.2431, 0.1794, 0.776], ["Cl", "4i", 0.1897, 0, 0.2062]]}}, "values": {"formation_energy_eV_per_atom": -2.244, "energy_above_hull_meV_per_atom": 4, "cohesive_energy_eV_per_atom": 4.46, "band_gap_eV": 4.43, "gap_is_direct": false, "least_direct_gap_eV": 4.46, "density_g_per_cm3": 4.87, "volume_Å3_per_atom": 31.58, "magnetic_order": "none", "dimensions_of_bonding": 2, "is_polar": false, "nearest_neighbours_Å": {"Lu–Cl": 2.59, "Lu–Br": 2.74}, "neighbours": {"Lu": "2 Cl at 2.59 Å and 4 Br at 2.74 Å [LuCl₂Br₄ octahedron, angles 84 to 93°]", "Br": "2 Lu at 2.74 Å (93° apart)", "Cl": "2 Lu at 2.59 Å (96° apart)"}, "shortest_distances_of_other_pairs_Å": {"Lu–Lu": 3.83}, "lowest_mixture_of_other_formulas": [{"formula": "LuBr3", "space_group": "C2/m", "share_of_atoms": 0.667, "formation_energy_eV_per_atom": -2.062, "structure_is_by_analogy": true}, {"formula": "LuCl3", "space_group": "R-3", "share_of_atoms": 0.333, "formation_energy_eV_per_atom": -2.621, "structure_is_by_analogy": true}], "energy_above_that_mixture_meV_per_atom": 4}, "notes_on_the_results": {"notes": ["Through its 4 Br and 2 Cl, Lu shares edges with 3 Lu.", "The strongest bonds, judged by their lengths, form layers, and the shortest contact between those is Br–Br at 3.85 Å.", "Another structure of this formula, one built by analogy with a form of InBr₂Cl, in space group C2, lies 2 meV per atom below the crystal, which counts as a tie, and has nearly the same volume.", "No moments survive from a start with parallel spins.", "The band gap is indirect, from the zone-boundary point k = (0, 1, 0) to the zone-boundary point k = (0.5, 0.5, −0.5). The least direct gap lies at the zone-boundary point k = (0, 1, 0). Here k is in the reciprocal axes of the conventional cell."]}, "run_times": {"relaxation_and_ground_state": ["r²SCAN+rVV10 single point (8 atoms, 32 k-points, spin-polarised): 18 s on 4 vCPUs (Intel Xeon).", "r²SCAN+rVV10 relaxation (8 atoms, 32 k-points, 7 steps): 21 s on 4 vCPUs (Intel Xeon).", "r²SCAN+rVV10 relaxation (8 atoms, 180 k-points, 2 steps): 9 s on 16 vCPUs (Intel Xeon).", "r²SCAN+rVV10 single point with band energies (8 atoms, 36 k-points, bands at 68 k-points): 4 s on 16 vCPUs (AMD EPYC).", "r²SCAN+rVV10 single point with band energies (8 atoms, 36 k-points, bands at 13 k-points): 9 s on 4 vCPUs (Intel Xeon).", "Together these used 6.7 vCPU-minutes."]}}